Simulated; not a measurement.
{"title": "The binding of Mn–Mn pairs in Rh", "host": {"structure": "face-centred cubic", "space_group": "Fm-3m (225)", "sites_in_the_supercell": 108, "its_shortest_side_Å": 11.4}, "method": "Plane-wave PAW DFT in VASP 6.6.1, at 0 K and with no zero-point energy, in one periodic supercell of the ideal crystal. The learned potential PET-MAD proposed starts, and r²SCAN relaxed them. PBEsol and RPBE are single points on those structures, scaled to each one's own volume, and might themselves prefer others. All three share r²SCAN's corrections for a denser k-mesh and for elastic images. Relaxations were at a fixed lattice, at 420 eV on a 2×2×2 shifted mesh. The pairs' began shaken, and any symmetry that they nearly ended with was then made exact. The guests' values are from final single points at 500 eV, on a 4×4×4 shifted mesh, with Gaussian smearing of 0.2 eV extrapolated to none. The denser mesh is 6×6×6 shifted, with r²SCAN's density held, so VASP warns of its stress and forces, which aren't used. The potential relaxed 15 placings of the pair, and r²SCAN 3 of those: the nearest few, and the potential's lowest. So a lower form, or a bound one further apart, can have been missed. Alone, Mn was relaxed with spin. The pairs were relaxed with spin, with their two moments both parallel and opposed. A run with spin began with a few cycles of PBEsol+U, which aren't meant to converge, so that its moments started full. No value has a U.", "definitions": "A binding energy is the total energy of the two lone guests' cells, less that of the pair's cell and the perfect one, so it's positive where they attract. It's corrected for each cell's elastic energy with its periodic images, by point dipoles in an anisotropic continuum, from r²SCAN's stresses and stiffness in all three methods. Each guest is on the site that r²SCAN found lowest for it alone, of those listed as tried, and may shift in a pair. Only the lowest place of each sort is given, and another, such as a second kind of void, can lie within 0.03 eV. The host lacks only the atoms that the guests replace. No further vacancy, antisite or third guest takes part, and nothing precipitates, though any of those may lie far lower. Spins are collinear, with no spin–orbit coupling. A relaxation volume is that by which the free crystal would swell, and a moment is that in the atom's own sphere. A guest's neighbours are the host's atoms up to 0.35 Å beyond its nearest. A lone guest's offset of under 0.1 Å from its site may only be left from a shaken start.", "lab_check": "Pairs of two substitutional guests narrowly missed one of our marks against measurements. For five first-neighbour pairs of In in Cu and Ag, measured by perturbed angular correlation (tabulated by Baumvol et al., Phys. Rev. B 22, 5115), r²SCAN's mean error is 0.032 eV, or 29% of their mean binding, where the mark was 30%. But its mean error in their differences is 78% of the mean difference, where the mark was 70%. The sign is right in those five, and in five of six others of In in Ag (measured by Sternik and Królas). The sixth, In–Mn, attracts in the lab, while r²SCAN finds next to no binding. No other host, and no non-metal guest, was checked.", "known_errors": "The cell's size is probably the largest error. Going from 108 to 256 atoms moved r²SCAN's binding energy of the closest pair by 0.004 eV (2%) for Al–Al in Cu and 0.005 (10%) for Cu–Cu in Al, but by 0.08 (48%) for Ti–O in Al, whose greatest fell by 0.06 (60%). So one of under about 0.1 eV may be the cell's, even where the methods agree. Relaxing at the coarser settings can leave 0.02 eV, which is 20% of a weak binding of 0.1 eV. In five cases, denser meshes moved r²SCAN's by up to 0.024 eV (at most 14% of a case's largest), and the other two methods', with the shared correction, by up to 0.04 (at most 42%). In two, a higher cutoff with harder datasets moved them by up to 0.008 eV (5%). Those tests moved a lone guest's relaxation volume by up to 1.3 Å³ (20%). A harder search with the same potential, from another seed, found no lower pair in 6 of 6 cases. All these tests were in Al or Cu, but for one of the self-consistent mesh in Mo. Halving the smearing moves a binding energy by 0.005 eV on average (5% of a weak one), and by up to 0.025. No second code has repeated these values.", "host's_volume_per_atom_Å³": {"r²SCAN": 13.77, "PBEsol": 13.5, "RPBE": 14.31}, "lone_guests_in_r²SCAN": {"Mn": {"site": "in place of Rh", "neighbours_Å": "12 Rh at 2.69", "off_its_site_Å": 0.0, "Bader_charge": 0.89, "moment_μB": 3.72, "relaxation_volume_Å³": 0.0, "principal_elastic_dipoles_eV": [0.1, 0.1, 0.1]}}, "pairs": [{"distance_Å": 2.71, "binding_energy_eV": {"r²SCAN": -0.022, "PBEsol": -0.019, "RPBE": -0.015}, "of_which_the_corrections_eV": {"for_images": 0.0, "to_the_densest_mesh": 0.003}, "r²SCAN": {"their_sites'_distance_Å": 2.69, "shared_neighbours": 4, "change_in_relaxation_volume_Å³": 0.0, "host's_largest_move_Å": 0.01, "first Mn": {"neighbours_Å": "4 Rh at 2.68, 7 Rh at 2.69", "off_its_site_Å": 0.01, "Bader_charge": 0.85, "moment_μB": 3.72}, "second Mn": {"neighbours_Å": "4 Rh at 2.68, 7 Rh at 2.69", "off_its_site_Å": 0.01, "Bader_charge": 0.85, "moment_μB": -3.72}, "other_orders_of_the_moments": [{"moments_μB": [3.73, 3.73], "eV_above": 0.1}]}}, {"distance_Å": 3.78, "binding_energy_eV": {"r²SCAN": -0.03, "PBEsol": -0.023, "RPBE": -0.025}, "of_which_the_corrections_eV": {"for_images": 0.0, "to_the_densest_mesh": 0.0}, "r²SCAN": {"their_sites'_distance_Å": 3.81, "shared_neighbours": 4, "change_in_relaxation_volume_Å³": 0.0, "host's_largest_move_Å": 0.01, "first Mn": {"neighbours_Å": "4 Rh at 2.68, 8 Rh at 2.69", "off_its_site_Å": 0.01, "Bader_charge": 0.89, "moment_μB": 3.71}, "second Mn": {"neighbours_Å": "4 Rh at 2.68, 8 Rh at 2.69", "off_its_site_Å": 0.01, "Bader_charge": 0.89, "moment_μB": 3.71}, "other_orders_of_the_moments": [{"moments_μB": [3.71, -3.71], "eV_above": 0.018}]}}, {"distance_Å": 4.65, "binding_energy_eV": {"r²SCAN": -0.002, "PBEsol": -0.006, "RPBE": -0.002}, "of_which_the_corrections_eV": {"for_images": 0.0, "to_the_densest_mesh": 0.0}, "r²SCAN": {"their_sites'_distance_Å": 4.66, "shared_neighbours": 2, "change_in_relaxation_volume_Å³": 0.0, "host's_largest_move_Å": 0.01, "first Mn": {"neighbours_Å": "1 Rh at 2.68, 11 Rh at 2.69", "off_its_site_Å": 0.0, "Bader_charge": 0.89, "moment_μB": 3.72}, "second Mn": {"neighbours_Å": "1 Rh at 2.68, 11 Rh at 2.69", "off_its_site_Å": 0.0, "Bader_charge": 0.89, "moment_μB": -3.72}, "other_orders_of_the_moments": [{"moments_μB": [3.73, 3.73], "eV_above": 0.026}]}}], "greatest_binding_energy_of_these_eV": {"r²SCAN": -0.002, "PBEsol": -0.006, "RPBE": -0.002}, "the_methods'_agreement": {"the_closest_form": "repels in r²SCAN; is within 0.02 eV of no binding in PBEsol and RPBE", "each_method's_lowest_form": "is within 0.02 eV of no binding in r²SCAN, PBEsol and RPBE", "methods_that_prefer_another_form_than_r²SCAN's_by_over_0.02_eV": "none"}, "atoms_near_r²SCAN's_lowest_pair_Å": "Mn 0.00 0.00 0.00; Mn 1.90 -1.90 -3.80; Rh 0.00 0.00 -3.80; Rh 1.90 -1.90 0.00; Rh -1.90 0.00 -1.90; Rh 0.00 1.90 -1.90; Rh 1.90 0.00 -1.90; Rh 0.00 -1.90 -1.90; Rh 1.90 -3.80 -1.90; Rh 3.80 -1.90 -1.90; Rh -1.90 0.00 1.90; Rh 0.00 1.90 1.90; Rh 1.90 -3.80 -5.70; Rh 3.80 -1.90 -5.70; Rh -1.90 1.90 0.00; Rh 1.90 0.00 1.90; Rh 0.00 -1.90 1.90; Rh 1.90 0.00 -5.70; Rh 0.00 -1.90 -5.70; Rh 3.80 -3.80 -3.80; Rh 1.90 1.91 0.01; Rh -1.91 -1.90 0.01; Rh 3.81 0.00 -3.81; Rh 0.00 -3.81 -3.81", "doubts": ["Some of these results are doubtful; see the notes after them."], "notes_on_the_results": {"doubts": ["In the pair at 3.78 Å, r²SCAN magnetises the host throughout the cell, which may be its error, and which a larger cell would change."]}, "run_times": ["a reference's energy against its size, by r²SCAN in VASP (1 atoms): 79 s on 32 vCPUs (AMD EPYC).", "a reference's energy against its size, by PBEsol in VASP (1 atoms): 105 s on 32 vCPUs (AMD EPYC).", "a reference's energy against its size, by RPBE in VASP (1 atoms): 43 s on 32 vCPUs (AMD EPYC).", "a relaxation by r²SCAN at the quick settings, in VASP, 8 runs (108 atoms): 2,249 to 10,602 s each on 32 vCPUs (AMD EPYC, Intel Xeon).", "the strained host, for its stiffness, by r²SCAN in VASP, 6 runs (1 atoms): 308 to 544 s each on 32 vCPUs (AMD EPYC, Intel Xeon).", "tests of the perfect cell for a distortion and a moment, by r²SCAN in VASP (108 atoms): 8,045 s on 32 vCPUs (AMD EPYC).", "a single point by r²SCAN at the final settings, and on a denser mesh with its density held, in VASP, 8 runs (108 atoms): 3,075 to 43,643 s each on 32 vCPUs (AMD EPYC).", "a search with the learned potential PET-MAD, 2 runs: 49 to 53 s each on 8 vCPUs (AMD EPYC, Intel Xeon).", "a single point by PBEsol at the final settings, in VASP, 5 runs (108 atoms): 488 to 21,628 s each on 32 vCPUs (AMD EPYC).", "a single point by RPBE at the final settings, in VASP, 5 runs (108 atoms): 757 to 21,472 s each on 32 vCPUs (AMD EPYC, Intel Xeon)."]}